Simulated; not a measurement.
{"formula": "WSe2", "space_group": "P6_3/mmc", "property": "a dopant's or impurity's charge states, levels and formation energy", "of": {"defect": "Ta on W's site"}, "series": ["Guests on W's site in WSe2 (P6_3/mmc)", "Ta on W's site in different crystals"], "results": {"r²SCAN+rVV10": {"method": {"name": "r²SCAN+rVV10 supercell at one k-point, searched from several starting structures in PBEsol, corrected for its size, and set against HSE06's band edges, with the energies of the states that are stable or nearly so from a larger supercell of 114 atoms at four k-points", "program": "VASP 6.6.1 for the supercells and the alignment of the band edges, and our DFT code for the host's permittivities, gap in HSE06 and competing phases, with our own scripts for the search, the relaxations and the size correction", "known_error": "As it's run here, against 33 measured levels of 4d and 5d metals on a site (21 in Si or Ge), this method was 0.18 eV off on average, or 14% of the gap (35% at worst), and mostly too high, where guessing mid-gap is 26% off. Any that it didn't find in the gap (5) count as at its edge. That passed our mark. As it's run here, 16 levels of single donors were 0.12 eV from measured ones on average, or 39% of their mean depth. It gave no value for 4 more, which may be the harder ones. The tests of the method as it's run here weren't blind: the calculation, and our rules for which values count, were refined after results on those cases had been seen, though nothing was fitted to them. With earlier builds and no larger supercell, a blind test missed our pass mark on 20 donors, whose depths were 0.15 eV from measured ones on average (75% of the mean depth). Formation energies were checked only for 8 interstitial 3d metals in Si, and were 0.43 eV (16%) from measured ones on average, and mostly too low.", "formation_energies": "They are VASP's, all shifted by under 0.01 eV, which is our DFT code's difference from it on single points at a charge of −1, each with its own elements. That is because VASP's PAW files here are lighter."}, "values": {"host_band_gap_in_HSE06_eV": 1.5, "stable_charges": [0, -1], "further_charges_may_be_stable": true, "transition_levels": [{"charges": "0/-1", "rests_on": "a hydrogen-like model with r²SCAN's band mass", "above_valence_band_eV": 0.09, "below_conduction_band_eV": 1.41, "kind": "shallow acceptor"}], "formation_energy_with_fermi_level_at_valence_band_top_eV": {"0": 0.23, "-1": 0.32}, "formation_energy_with_fermi_level_in_mid_gap_eV": -0.43, "growth_for_these_energies": {"favours_the_defect": "most", "chemical_potentials_from_elements_at_0_K_eV": {"Ta": -2.34, "W": -1.37}, "in_equilibrium_with": ["solid TaWSe₄ from our own calculations"]}}, "bader_charges": {"method": "Bader's partition of r²SCAN+rVV10's density in our DFT code, on VASP's structures and spins, in units of e. They are usually much smaller than formal charges.", "by_the_cell's_charge": {"−1": {"guest": 1.6, "atom_that_it_replaces": 1.18, "nearest_neighbours": [{"element": "Se", "count": 6, "mean_charge": -0.69, "in_the_perfect_crystal": -0.59}]}}}, "second_code": {"method": "Our DFT code repeated the stable states in r²SCAN+rVV10 as single points on VASP's structures and spins, with its own PAW files and its own energies of the elements. It then searched each for a lower electronic state, with the spin free and the atoms held. The structures, the band edges, any change in a larger supercell and any hydrogen-like estimate are taken from the first calculation, so those aren't checked.", "formation_energy_from_the_elements_in_mid_gap": {"VASP_eV": -1.41, "dft_eV": -1.4, "difference_as_percent": 0.3}, "search_by_charge": {"−1": "It found no state more than 0.05 eV lower."}}}, "HSE06": {"method": {"name": "HSE06 supercell at one k-point, with the atoms relaxed from where r²SCAN+rVV10 left them after a search in PBEsol, and corrected for its size, with r²SCAN+rVV10's changes of energy in a larger supercell of 114 atoms at four k-points", "program": "Our DFT code, after the semilocal runs in VASP 6.6.1, with our own scripts for the search, the relaxations and the size correction", "known_error": "As it's run here, against 33 measured levels of 4d and 5d metals on a site (21 in Si or Ge), this method was 0.12 eV off on average, or 10% of the gap (32% at worst), and mostly too high, where guessing mid-gap is 26% off. Any that it didn't find in the gap (6) count as at its edge. That passed our mark. As it's run here, 19 levels of single donors were 0.10 eV from measured ones on average, or 32% of their mean depth. It gave no value for 1 more, which may be the harder ones. The tests of the method as it's run here weren't blind: the calculation, and our rules for which values count, were refined after results on those cases had been seen, though nothing was fitted to them. With an earlier build of VASP, no larger supercell and the atoms held, a blind test missed our pass mark on 20 donors, whose depths were 0.13 eV from measured ones on average (59% of the mean depth)."}, "values": {"host_band_gap_eV": 1.51, "stable_charges": [0, -1], "transition_levels": [{"charges": "0/-1", "above_valence_band_eV": 0.1, "below_conduction_band_eV": 1.42, "doubt": "Its hole may be widely spread, which in so small a cell makes it too deep"}]}}, "DD-RSH-CAM": {"method": {"name": "DD-RSH-CAM supercell at one k-point, with the atoms relaxed from where r²SCAN+rVV10 left them after a search in PBEsol, and corrected for its size, with r²SCAN+rVV10's changes of energy in a larger supercell of 114 atoms at four k-points", "program": "Our DFT code, after the semilocal runs in VASP 6.6.1, with our own scripts for the search, the relaxations and the size correction", "known_error": "As it's run here, against 31 measured levels of 4d and 5d metals on a site (21 in Si or Ge), this method was 0.17 eV off on average, or 13% of the gap (32% at worst), and mostly too high, where guessing mid-gap is 25% off. Any that it didn't find in the gap (6) count as at its edge. That passed our mark. It gave no value for 2 more. As it's run here, 20 levels of single donors were 0.15 eV from measured ones on average, or 50% of their mean depth, and mostly too deep. The tests of the method as it's run here weren't blind: the calculation, and our rules for which values count, were refined after results on those cases had been seen, though nothing was fitted to them. With an earlier build of VASP, no larger supercell and the atoms held, a blind test missed our pass mark on 17 donors, whose depths were 0.19 eV from measured ones on average (79% of the mean depth)."}, "values": {"host_band_gap_eV": 1.51, "stable_charges": [0, -1], "transition_levels": [{"charges": "0/-1", "above_valence_band_eV": 0.14, "below_conduction_band_eV": 1.37, "doubt": "Its hole may be widely spread, which in so small a cell makes it too deep"}]}}}, "agreement": "The functionals r²SCAN+rVV10, HSE06 and DD-RSH-CAM agree that this defect can turn negative (an acceptor level), and that it is stable at a charge of 0 and −1. A level counts here however deep it is, and needn't dope the crystal. Further charges may be stable in r²SCAN+rVV10. The one level that can be compared is (0/−1): r²SCAN+rVV10, HSE06 and DD-RSH-CAM put it 6%, 7% and 9% of the way up their gaps, and differ by 3% of the gap. In r²SCAN+rVV10 it is taken as shallow, with a hydrogen-like model's depth. These results aren't independent: the hybrids start from r²SCAN+rVV10's structures and spins, or from each other's, and try no other charge, and r²SCAN+rVV10 takes HSE06's band edges.", "formation_energy_from_the_elements_in_mid_gap": {"about": "The guest comes from its element at 0 K, and any atom that it replaces returns to its own, so no compound limits their chemical potentials. The Fermi level is in the middle of HSE06's gap, and each method has its own lowest charge there. The elements have r²SCAN's structures and magnetic orders in each method, but for weak moments and moves worth under 0.05 eV, and any change that r²SCAN found in a larger supercell is added in each. Unless it's noted otherwise, the r²SCAN and rev-vdW-DF2 values are VASP's, shifted by our DFT code's difference from it on single points in r²SCAN. The HSE06 value comes from the same code and supercells as its levels, with no dispersion forces. The rev-vdW-DF2 value comes from single points in VASP on r²SCAN's structures and spins, at each charge within 0.5 eV of the lowest in r²SCAN. HSE06's and rev-vdW-DF2's formation energies haven't been checked against measurements. HSE06's value rests on elemental Ta and W, and a hybrid is poorly suited to a metal with partly filled d bands.", "r²SCAN+rVV10": {"program": "VASP, shifted towards our DFT code", "charge": -1, "energy_eV": -1.4}, "HSE06": {"program": "our DFT code", "charge": -1, "energy_eV": -1.52, "by_charge_with_fermi_level_at_valence_band_top_eV": {"0": -0.86, "−1": -0.76}}, "rev-vdW-DF2": {"program": "VASP, shifted towards our DFT code", "charge": -1, "energy_eV": -1.19}, "agreement": {"on_the_sign": "they agree", "spread_eV": 0.33, "spread_as_percent_of_the_mean_size": 24}}, "explaining_quantities": {"about": "These are for the first supercell, and the charges that came out stable, except those whose energy is only an estimate. Each functional relaxes from the last one's structure, and stops once it's predicted to gain under 8 meV more (16 in r²SCAN, after its first step), so distances may be a few hundredths of an Å off its own minimum, or still the last one's. One k-point can split bonds that should be equal, by as much as 6% for a soft centre in a narrow gap, and so a splitting of that size doesn't show a real distortion. A guest's move off its site may be false too. Orbitals are Kohn–Sham ones at the supercell's one k-point, which misses the band edges, and count from that functional's own valence-band top with no correction for the cell's charge, so they aren't transition levels. The nearest atoms needn't all be bonded.", "host_band_edges_on_r²SCAN+rVV10's_structure_with_the_mean_potentials_aligned": {"r²SCAN+rVV10": {"valence_band_top_eV": 0.0, "conduction_band_bottom_eV": 1.12}, "HSE06": {"valence_band_top_eV": -0.2, "conduction_band_bottom_eV": 1.3}}, "host_static_permittivity_in_r²SCAN_principal_values": [6.3, 14.6, 14.6], "r²SCAN+rVV10": {"moments_and_shares": "within VASP's atomic spheres", "nearest_atoms_of_the_replaced_atom_Å": {"Se": [2.52, 2.52, 2.53, 2.53, 2.53, 2.53]}, "by_charge": {"-1": {"no_atom_moved_in_this_functional": true, "nearest_atoms_Å": {"Se": [2.55, 2.55, 2.56, 2.57, 2.57, 2.57]}, "guest_off_its_site_Å": 0.0, "largest_move_of_a_host_atom_Å": 0.04, "the_cell's_moment_μB": 0, "highest_filled_orbital": {"eV": 0.04, "percent_on_the_guest": 8}, "lowest_empty_orbital": {"eV": 1.53, "percent_on_the_guest": 1}}}}, "HSE06": {"moments_and_shares": "Hirshfeld's and Voronoi's, in our DFT code", "nearest_atoms_of_the_replaced_atom_Å": {"Se": [2.52, 2.52, 2.52, 2.52, 2.52, 2.52]}, "by_charge": {"0": {"no_atom_moved_in_this_functional": true, "nearest_atoms_Å": {"Se": [2.54, 2.54, 2.56, 2.56, 2.56, 2.56]}, "guest_off_its_site_Å": 0.0, "largest_move_of_a_host_atom_Å": 0.04, "the_cell's_moment_μB": 1, "moment_on_the_guest_μB": 0.08, "highest_filled_orbital": {"eV": -0.24, "percent_on_the_guest": 5}, "lowest_empty_orbital": {"eV": 0.18, "percent_on_the_guest": 7}}, "-1": {"no_atom_moved_in_this_functional": true, "nearest_atoms_Å": {"Se": [2.55, 2.55, 2.56, 2.56, 2.56, 2.56]}, "guest_off_its_site_Å": 0.0, "largest_move_of_a_host_atom_Å": 0.04, "the_cell's_moment_μB": 0, "highest_filled_orbital": {"eV": 0.01, "percent_on_the_guest": 8}, "lowest_empty_orbital": {"eV": 1.95, "percent_on_the_guest": 1}}}}, "DD-RSH-CAM": {"moments_and_shares": "Hirshfeld's and Voronoi's, in our DFT code", "nearest_atoms_of_the_replaced_atom_Å": {"Se": [2.52, 2.52, 2.52, 2.52, 2.52, 2.52]}, "by_charge": {"0": {"nearest_atoms_Å": {"Se": [2.55, 2.55, 2.56, 2.56, 2.56, 2.56]}, "guest_off_its_site_Å": 0.01, "largest_move_of_a_host_atom_Å": 0.04, "the_cell's_moment_μB": 1, "moment_on_the_guest_μB": 0.07, "highest_filled_orbital": {"eV": -0.21, "percent_on_the_guest": 6}, "lowest_empty_orbital": {"eV": 0.26, "percent_on_the_guest": 7}}, "-1": {"no_atom_moved_in_this_functional": true, "nearest_atoms_Å": {"Se": [2.55, 2.55, 2.56, 2.56, 2.56, 2.56]}, "guest_off_its_site_Å": 0.0, "largest_move_of_a_host_atom_Å": 0.04, "the_cell's_moment_μB": 0, "highest_filled_orbital": {"eV": 0.02, "percent_on_the_guest": 8}, "lowest_empty_orbital": {"eV": 1.95, "percent_on_the_guest": 1}}}}}, "structure": {"host": {"relaxed_in": "r²SCAN+rVV10", "relaxed_by": "our DFT code", "cell": {"a": 3.3, "c": 13.151}, "sites": [["W", "2c", "1/3", "2/3", 0.25], ["Se", "4f", "1/3", "2/3", 0.6234]], "starting_structure": "a measured one from the Crystallography Open Database"}, "defect_in_r²SCAN+rVV10": {"supercell_vectors_Å": [[9.9, 0.0, 0.0], [4.95, 8.574, 0.0], [0.0, 0.0, 13.151]], "the_16_nearest_atoms_from_the_guest_by_charge_Å": {"-1": [["Se", -1.67, -0.96, 1.68], ["Se", -1.67, -0.96, -1.68], ["Se", 1.68, -0.96, -1.68], ["Se", 1.69, -0.96, 1.68], ["Se", 0.01, 1.94, 1.68], ["Se", 0.01, 1.95, -1.68], ["W", 1.66, -2.86, 0.0], ["W", -1.65, 2.87, 0.0], ["W", -1.66, -2.87, 0.0], ["W", -3.31, 0.0, 0.0], ["W", 3.31, -0.01, 0.0], ["W", 1.65, 2.87, 0.0], ["Se", 0.01, -3.8, 1.65], ["Se", 0.01, -3.8, -1.66], ["Se", -3.29, 1.91, 1.65], ["Se", -3.29, 1.91, -1.66]]}}}, "notes": {"on all the methods": ["Charges from +1 to −1 were calculated, in a supercell of 54 atoms whose images lie 9.9 Å apart. There, at one mean-value k-point, away from Γ, VASP relaxed 24 defect structures with PBEsol, and then, with r²SCAN+rVV10, the best at each charge that the defect held. A relaxation stops, often at its first step in the second functional, once it is predicted to gain under 4 meV more in the first or 8 meV in the second (16 after its first step), and that gain is counted. One that runs out of steps may have up to 50 meV left. The size correction (after Kumagai and Oba) uses a static permittivity of 6.4 to 14.6 by axis. That correction takes the crystal as uniform, and served for the search's comparisons of sites, structures and spins in PBEsol and r²SCAN+rVV10, and for relaxation energies. For the formation energies and levels it was then replaced, in each functional and supercell, by a like correction for a Gaussian charge in a stack of dielectric slabs, one for each layer, with 0.7 Å of vacuum between them and the same overall permittivities. That includes a dipole across the nearest gap between layers, whose size was matched to the far atoms' potentials. None of the tests against measurements used the slabs. Of the structures in PBEsol, 12 began from random distortions, at charges of +1, 0 and −1. Where PBEsol left other forms near the best there, the lowest few were relaxed in r²SCAN+rVV10 too. That stage found no clearly lower state that is counted.", "Only the nearest neighbours are listed, so longer bonds may be left out.", "Every value leaves out spin–orbit coupling, which in r²SCAN+rVV10 narrows the host's gap by 0.08 eV (7%). It is strong in the 5d shell of Ta, so any level or spin that involves that shell is less sure.", "The host was relaxed with its symmetry kept. On a coarser k-mesh that both codes took, VASP's gap with the supercell's PAW files differs from our DFT code's in HSE06 by +0.019 eV (+1.3%), and in DD-RSH-CAM by +0.040 eV (+2.7%).", "DD-RSH-CAM's share of exact exchange comes from the electronic permittivity in r²SCAN, and wasn't made self-consistent. Fitted to the screening in the random-phase approximation on r²SCAN's bands, its inverse range is 1.36 Å⁻¹.", "The search can still miss a lower structure. In 91 settled defects of a random sample, twelve further random starting structures at each charge that they held lowered the least energy at some Fermi level by over 0.1 eV in 11, in r²SCAN's first supercell. The median of those falls was 0.4 eV (17% of the gap), and the largest 1.9 eV. Counting unstable charges too, 27 of 424 states fell by over 0.1 eV. This record's values include no such further random structures.", "To scale any error here, 0.1 eV is 6.7% of this crystal's gap in HSE06. The tests and other runs of ours that the methods' notes cite mostly used earlier builds of the programs."], "on r²SCAN+rVV10": ["Aligned by the mean electrostatic potential, HSE06's valence-band top lies 0.20 eV below r²SCAN+rVV10's, and its conduction-band bottom 0.18 eV above r²SCAN+rVV10's, whose gap is 1.12 eV with the supercell's settings. Unless it is said below, a deep level stays put while those edges move, so its depth changes by that edge's shift.", "With r²SCAN+rVV10, VASP also relaxed the states that are stable or nearly so in a larger supercell, of 114 atoms whose images lie 14.4 Å apart, and corrected them likewise. That changed their energies by −0.13 eV at +1, −0.05 eV at 0 and −0.02 eV at −1. In that cell they and the perfect crystal were last relaxed with four k-points in place of one, which by itself changed their energies by up to 0.01 eV, except that a state with a trapped or a widely spread carrier kept one, and takes that change from a state without it. The results include those changes, while the structures are the first cell's. Any other charge takes the change of the nearest one that was repeated. Counting from the valence-band top, the first cell alone gave (0/−1) shallow, about 0.093 eV from the valence-band top by a hydrogen-like model.", "The level (0/−1) is shallow: no deeper state of its hole was found by a search that began in PBEsol, and a hydrogen-like model with a calculated band mass of 0.84 free-electron masses binds it by roughly 0.093 eV.", "At a charge of −1, it has 6 Se at 2.56 Å, where W had 6 Se at 2.53 Å.", "Each layer's mean position in its plane was held, since in a supercell one defect can make whole layers slide, as it couldn't in a large crystal. Where Ta has a partly filled d or f shell, its levels are less sure, since r²SCAN misplaces such a shell. At a charge of +1 the defect misses being stable only because an empty level with a wide orbital is taken to move with the valence-band top. If that level is really the defect's own, the defect may turn positive in the gap after all.", "With the Fermi level at the valence-band top, the formation energy is 0.54 eV at a charge of +1. By these runs that charge is never stable, and in a larger cell the defect may not keep it.", "With the Fermi level less than 1.18 eV below the conduction-band bottom its energy is below zero, so it would form until it had pushed the Fermi level back.", "The chemical potentials rest on energies at 0 K in r²SCAN+rVV10, by our DFT code, of the elements, the host and any competing phases, each relaxed within its symmetry and searched for lower magnetic states in small cells. Those phases were picked from lists of known and predicted crystals by earlier calculations and learned potentials' estimates, so one may have been missed. Unmeasured cells that seem to be only the host with a little of the guest weren't counted.", "The formation energy depends only on the difference between the two chemical potentials, and other pairs may give the same.", "The potentials depend on a compound of which our lists have no measured structure. If it isn't really so stable, the defect would usually cost less."], "on HSE06": ["Our DFT code then relaxed the perfect cell and four of the defect's structures in HSE06, on the same lattice but without dispersion forces. The perfect cell's atoms moved by up to 0.01 Å, which gained 0.03 eV, and the defect's structures were given the same moves beforehand. The valence-band top and the gap of 1.51 eV are HSE06's by our DFT code for the crystal's own cell, whose atoms were relaxed likewise, but on a k-mesh and with its symmetry kept. That widened the gap by 0.01 eV.", "A carrier that is widely spread in r²SCAN isn't shown to be localised in the hybrid. In so small a cell such a hole's exchange with itself and the size correction tend to make its level too deep, and it may really be shallow.", "At each structure's end our DFT code searched for a lower electronic state, with the net spin free. The atoms were held in that search, so it can miss a state that is lower only once they have moved. For the states that count it found none more than 0.03 eV lower.", "With r²SCAN+rVV10, VASP also relaxed the states that are stable or nearly so in a larger supercell, of 114 atoms whose images lie 14.4 Å apart, and corrected them likewise. That changed their energies by −0.13 eV at +1, −0.05 eV at 0 and −0.02 eV at −1. In that cell they and the perfect crystal were last relaxed with four k-points in place of one, which by itself changed their energies by up to 0.01 eV, except that a state with a trapped or a widely spread carrier kept one, and takes that change from a state without it. HSE06 wasn't run in that cell, and its energies at those charges are given the same changes. Any other charge takes the change of the nearest one that was repeated.", "As the Fermi level rises through the gap, the defect's charge goes from 0 to −1. (0/−1) lies 0.10 eV above the valence-band top and 1.42 eV below the conduction-band bottom. No positive state was found to be stable in the gap (though the crossing (+1/0) lies only 0.16 eV inside the valence band).", "Counting from the valence-band top, the study from r²SCAN+rVV10's energies, in HSE06's gap of 1.50 eV on r²SCAN's structure, has (0/−1) shallow, about 0.093 eV from the valence-band top by a hydrogen-like model.", "At a charge of 0, with one unpaired electron, it has 6 Se at 2.55 Å, where W had 6 Se at 2.52 Å. At a charge of −1, it has 6 Se at 2.56 Å, where W had 6 Se at 2.52 Å.", "The defect's own relaxation in HSE06 gained 0.00 eV at +1, 0.00 eV at 0 and 0.00 eV at −1.", "Each layer's mean position in its plane was held, since in a supercell one defect can make whole layers slide, as it couldn't in a large crystal. Where Ta has a partly filled d or f shell, its levels are less sure, since its starting structures and spins come from semilocal functionals, and a hybrid too can misplace such a shell."], "on DD-RSH-CAM": ["Our DFT code then relaxed the perfect cell and four of the defect's structures in DD-RSH-CAM, on the same lattice but without dispersion forces. The perfect cell's atoms moved by up to 0.01 Å, which gained 0.02 eV, and the defect's structures were given the same moves beforehand. The valence-band top and the gap of 1.51 eV are DD-RSH-CAM's by our DFT code for the crystal's own cell, whose atoms were relaxed likewise, but on a k-mesh and with its symmetry kept. That widened the gap by 0.01 eV. DD-RSH-CAM's share of exact exchange falls from 100% at short range to 8% at long range, which is the inverse of the crystal's electronic permittivity, and is half way between at 0.4 Å. Where a band edge is made of d levels whose shell isn't full, DD-RSH-CAM's gap can be far too wide: by 1 to 3 eV in the monoxides from MnO to NiO (Liu et al., 2020, J. Phys.: Condens. Matter 32, 015502). In our tests it is 0.7 eV too wide in TiO₂, whose shell is empty, and in LiCoO₂, whose cobalt has no moment, it is 6.5 eV where HSE06 gives 4.2.", "A carrier is widely spread in the hybrid. In so small a cell such a hole's exchange with itself and the size correction tend to make its level too deep, and it may really be shallow.", "At each structure's end our DFT code searched for a lower electronic state, with the net spin free. The atoms were held in that search, so it can miss a state that is lower only once they have moved. For the states that count it found none more than 0.03 eV lower.", "With r²SCAN+rVV10, VASP also relaxed the states that are stable or nearly so in a larger supercell, of 114 atoms whose images lie 14.4 Å apart, and corrected them likewise. That changed their energies by −0.13 eV at +1, −0.05 eV at 0 and −0.02 eV at −1. In that cell they and the perfect crystal were last relaxed with four k-points in place of one, which by itself changed their energies by up to 0.01 eV, except that a state with a trapped or a widely spread carrier kept one, and takes that change from a state without it. DD-RSH-CAM wasn't run in that cell, and its energies at those charges are given the same changes. Any other charge takes the change of the nearest one that was repeated.", "As the Fermi level rises through the gap, the defect's charge goes from 0 to −1. (0/−1) lies 0.14 eV above the valence-band top and 1.37 eV below the conduction-band bottom. No positive state was found to be stable in the gap (though the crossing (+1/0) lies only 0.10 eV inside the valence band).", "Counting from the valence-band top, the study from r²SCAN+rVV10's energies, in HSE06's gap of 1.5 eV, has (0/−1) shallow, about 0.093 eV from the valence-band top by a hydrogen-like model.", "At a charge of 0, with one unpaired electron, it has 6 Se at 2.56 Å, where W had 6 Se at 2.52 Å. At a charge of −1, it has 6 Se at 2.56 Å, where W had 6 Se at 2.52 Å.", "The defect's own relaxation in DD-RSH-CAM gained 0.00 eV at +1, 0.00 eV at 0 and 0.00 eV at −1. At a charge of 0 a carrier has a wide orbital, which in so small a cell gains up to 0.15 eV too much by exchange with itself, so it may be bound that much less.", "Each layer's mean position in its plane was held, since in a supercell one defect can make whole layers slide, as it couldn't in a large crystal. Where Ta has a partly filled d or f shell, its levels are less sure, since its starting structures and spins come from semilocal functionals, and a hybrid too can misplace such a shell."]}, "run_times": ["HSE06 single point, with a search for lower states, in our DFT code (54 atoms): 301 s on 8 vCPUs (AMD EPYC).", "HSE06 relaxation, with a search for lower states, in our DFT code, 5 runs (54 atoms): 198 to 816 s each on 8 vCPUs (AMD EPYC).", "HSE06 band edges of the host in our DFT code (6 atoms): 7 s on 16 vCPUs (AMD EPYC).", "HSE06 relaxation of the host's own cell in our DFT code (6 atoms): 26 s on 8 vCPUs (Intel Xeon).", "HSE06 band edges of the host in our DFT code (6 atoms): 41 s on 8 vCPUs (Intel Xeon).", "DD-RSH-CAM single point, with a search for lower states, in our DFT code (54 atoms): 548 s on 8 vCPUs (AMD EPYC).", "DD-RSH-CAM relaxation, with a search for lower states, in our DFT code, 5 runs (54 atoms): 205 to 1,105 s each on 8 vCPUs (AMD EPYC).", "DD-RSH-CAM band edges of the host in our DFT code (6 atoms): 7 s on 16 vCPUs (AMD EPYC).", "DD-RSH-CAM relaxation of the host's own cell in our DFT code (6 atoms): 17 s on 8 vCPUs (Intel Xeon).", "DD-RSH-CAM band edges of the host in our DFT code (6 atoms): 17 s on 8 vCPUs (AMD EPYC).", "HSE06 single point of a reference in our DFT code, 2 runs (1 atoms): 14 to 22 s each on 8 vCPUs (AMD EPYC, Intel Xeon).", "r²SCAN+rVV10 single point, with a search for lower states, in our DFT code, 2 runs (54 atoms): 150 to 183 s each on 8 vCPUs (AMD EPYC).", "r²SCAN+rVV10 single point of a reference in our DFT code, 2 runs (1 atoms): 3 to 7 s each on 8 vCPUs (AMD EPYC, Intel Xeon)."]}